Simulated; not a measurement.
{"formula": "GeSi", "space_group": "F-43m", "property": "point defect", "of": {"defect": "P on Ge's site"}, "method": {"name": "r²SCAN supercell at one k-point, searched from several starting structures in PBEsol, corrected for its size, and set against HSE06's band edges", "program": "VASP 6.6.1, with our DFT code for the band edges and the permittivity, and pydefect 0.10.1 for the correction", "known_error": "Twenty donors' levels were 0.15 eV from measured ones on average, but the seven deeper than 0.1 eV were 0.4 off and the worst 1.4; formation energies were 0.5 eV off for Schottky and Frenkel pairs, nearly all in halides, and a like calculation of neutral oxygen vacancies was 0.8 eV off."}, "notes": ["Charges from +1 to −1 were calculated, in a supercell of 54 atoms whose images lie 11.8 Å apart. There, at one mean-value k-point, away from Γ, VASP relaxed eleven defect structures with PBEsol, and then, with r²SCAN, the best at each charge that the defect held. A relaxation stops, often at its first step in the second functional, once it is predicted to gain under 4 meV more in the first or 8 meV in the second, and that gain is counted. One that runs out of steps may have up to 50 meV left. The size correction (after Kumagai and Oba) uses a static permittivity of 13.0."], "caution": "Some of these results are doubtful; see the notes after them.", "values": {"host_band_gap_eV": 1.1, "stable_charges": [1, 0], "further_charges_may_be_stable": true, "transition_levels": [{"charges": "+1/0", "above_valence_band_eV": 1.03, "below_conduction_band_eV": 0.07}], "formation_energy_with_fermi_level_at_valence_band_top_eV": {"+1": 0.06, "0": 1.08, "-1": 2.71}, "formation_energy_with_fermi_level_in_mid_gap_eV": 0.61, "growth_for_these_energies": {"favours_the_defect": "most", "chemical_potentials_from_elements_at_0_K_eV": {"P": -0.36, "Ge": 0.0}, "in_equilibrium_with": ["the phases into which the crystal would decompose, in its place", "elemental Ge", "elemental Si", "solid SiP from the Materials Project"]}, "unpaired_electrons": {"+1": 0, "0": 1}}, "structure": {"cell": {"a": 5.545}, "sites": [["Ge", "4a", 0, 0, 0], ["Si", "4c", 0.25, 0.25, 0.25]], "relaxed_in": "r²SCAN", "starting_structure": "a calculated one from the Materials Project"}, "ground_state": {"method": "r²SCAN", "program": "our DFT code", "energy_above_hull_meV_per_atom": 13, "magnetic_order": "none"}, "notes_on_the_results": {"notes": ["Aligned by the mean electrostatic potential, HSE06's valence-band top lies 0.20 eV below r²SCAN's, and its conduction-band bottom 0.13 eV above r²SCAN's, whose gap is 0.78 eV with the supercell's settings. Unless it is said below, a deep level stays put while those edges move, so its depth changes by that edge's shift.", "With r²SCAN, VASP also ran the states that are stable or nearly so in a larger supercell, of 128 atoms whose images lie 15.7 Å apart, but at a charge of 0, a carrier that was held in the first cell didn't stay localised there. So they all keep the first cell's energies, of which that state's is less sure than usual.", "At a charge of +1, it has 4 Si at 2.36 Å, where Ge had 4 Si at 2.40 Å. At a charge of 0, with one unpaired electron and 79% of the atoms' spin on three Si, one P and two Ge, it has 4 Si at 2.35 Å, where Ge had 4 Si at 2.40 Å.", "These energies put the crystal 13 meV per atom above its competing phases of other formulas, which is within the functional's error, so it is taken as level with them, which narrows the chemical potentials' range or fixes them.", "At a charge of −1 the extra electrons spread widely from each of the search's usual starting structures that settled in PBEsol, whose conduction band lies too low. So four distorted starting structures were relaxed again at a k-point where that band lies 0.15 eV higher. None gave a settled structure with those electrons localised in the gap. A DX centre isn't ruled out.", "At a charge of −1, where it isn't stable, the last carriers may be the band's own, which only so small a cell holds near the defect. Only the nearest neighbours are listed, so longer bonds may be left out.", "Another form of this crystal is 5 meV per atom lower, so this one may be unstable to a distortion that this supercell can't hold.", "The functionals r²SCAN, HSE06 and DD-RSH-CAM agree that this defect can turn positive (a donor level), and that it is stable at a charge of +1 and 0. A level counts here however deep it is, and needn't dope the crystal. Further charges may be stable in each. The one level that can be compared is (+1/0): r²SCAN, HSE06 and DD-RSH-CAM put it 94%, 98% and 97% of the way up their gaps, and differ by 4% of the gap. In HSE06 and DD-RSH-CAM it is taken as shallow, with a hydrogen-like model's depth. These results aren't independent: each hybrid starts from r²SCAN's structures and spins and tries no other charge, and r²SCAN takes HSE06's band edges.", "Across a series of dopants on Ge's site in this crystal, r²SCAN, HSE06 and DD-RSH-CAM mostly agree on the trend of the levels that all three give as values. Among 18 dopants, 131 pairs of those levels have the same charges and lie at least 5% of the gap apart in some functional, and all three put 125 of these pairs in the same order. That leaves out any level that one of them doesn't settle, on which they may agree less. On whether a dopant can turn positive, negative, both or neither anywhere in the gap, they agree for 22 of the 24 whose stable charges all three give.", "The remaining notes are on the crystal's structure and ground state.", "At its size, the gap in r²SCAN is typically 20 to 40% too narrow, by our tests, and can be under half the real one."]}, "run_times": {"this_property": ["Our DFT code, r²SCAN single point (2 atoms, 6×6×6 k-mesh): 2 s on 4 vCPUs (AMD EPYC 9R05).", "Our DFT code, HSE06 single point with band energies (2 atoms, 7×7×7 k-mesh, bands at 3 k-points): 6 s on 16 vCPUs (AMD EPYC).", "Our DFT code, r²SCAN single point with band energies (2 atoms, 432 k-points, bands at 4 k-points): 3 s on 4 vCPUs (Intel Xeon 6975P-C).", "Our DFT code, r²SCAN DFPT Γ-point phonons, permittivity and Born charges with their ground state (2 atoms, 7×7×7 k-mesh, 10×10×10 k-mesh for the density and further k-points of its own for the field's response): 12 s on 4 vCPUs (Intel Xeon 6975P-C).", "pydefect, finite-size charge corrections, 13 runs: 2 to 3 s each on 4 vCPUs (AMD EPYC), summing to 29 s.", "Its runs, timed or not, include those on the perfect crystal, and any on an element, but not those behind its hull of competing phases."]}}